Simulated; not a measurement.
{"formula": "PaIrSn", "space_group": "F-43m", "property": "spin–orbit splittings at the band edges", "method": {"name": "r²SCAN with spin–orbit coupling", "program": "dft", "known_error": "In our tests on 11 semiconductors with no atom heavier than tellurium, r²SCAN's split-off energies were typically 5% under the measured ones (in Carrier and Wei, arXiv:cond-mat/0403409), while its gaps are usually too narrow, and its spin splittings have had only one test against measurement (Sakano et al., arXiv:1205.3005)."}, "notes": ["The bands, and so the gap, were made self-consistent with spin–orbit coupling, with no atom moved.", "The remaining notes are on the crystal's structure and ground state.", "Few compounds of Pa have been made, so a missing competing phase is likelier than usual.", "The ground state's two gaps alone don't show whether spin–orbit coupling has inverted the bands.", "In an intermetallic compound, boride, carbide or silicide of a transition metal, the gap in r²SCAN can be too wide as well as too narrow.", "With spin–orbit coupling a gap in r²SCAN is usually too narrow, unless the bands are inverted, so it needn't be nearer the real one than the gap without."], "caution": "Some of these results are doubtful; see the notes after them.", "structure": {"cell": {"a": 6.594}, "sites": [["Pa", "4a", 0, 0, 0], ["Ir", "4c", 0.25, 0.25, 0.25], ["Sn", "4b", 0.5, 0.5, 0.5]], "relaxed_in": "r²SCAN", "starting_structure": "a calculated one from the Alexandria database"}, "values": {"r²SCAN_gap_without_the_coupling_eV": 0.23, "r²SCAN_gap_with_the_coupling_eV": 0.07, "valence_top_at": "W", "conduction_bottom_at": "Γ", "valence_spin_splitting_meV": 380, "conduction_spin_splitting_meV": 0, "conduction_spin_splitting_coefficient_α_eV_Å": "under 0.05"}, "ground_state": {"method": "r²SCAN", "program": "dft", "energy_above_hull_meV_per_atom": 0, "magnetic_order": "none"}, "notes_on_the_results": {"notes": ["In so narrow a gap the coupling may have inverted the bands, which this calculation doesn't check.", "Without the coupling, neither edge is a threefold level that lies clear of the other bands, so no split-off energy is given.", "Spins at the valence edge: the band's two branches lie 375 meV apart. The edge is a valley away from the k-points at which time reversal makes them meet, so it has no linear coefficient. Of such points the band comes nearest to the edge at X, 117 meV lower, near which its branches part by 2αk, with α of 0.48 eV Å across [1 0 0] and next to nothing along it.", "Spins at the conduction edge: the band's two branches lie within 1 meV of each other. Near Γ they have no splitting that is linear in k, or one with a coefficient under 0.05 eV Å."]}, "run_times": {"this_property": ["r²SCAN+SOC single point with band energies (3 atoms, 6×6×6 k-mesh, with a search for the band edges over many further k-points): 12 s on 4 vCPUs (AMD EPYC)."]}}